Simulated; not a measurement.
{"formula": "YAlGe", "space_group": "Cmcm", "property": "phonon-limited electrical resistivity", "method": {"name": "Harmonic phonons and their coupling to the electrons by linear response in r²SCAN, without spin–orbit coupling, and then the Boltzmann equation, whose result our own script scales to the converged plasma energy", "program": "dft", "known_error": "In our tests it gave 0.35 to 1.6 times the measured resistivities of 37 compounds, and typically 0.85 times."}, "notes": ["The mesh of phonons stands for a supercell 12 Å wide. The electrons' smearing of 0.4 eV, with which the phonons were calculated, can hide a weak charge-density wave. For the sums over the Fermi surface, the phonons and their coupling were interpolated onto a much denser mesh.", "The resistivity that is given without an axis is the inverse of the conductivity's mean over directions, the mean free path is a mean too, and the plasma energy a root mean square.", "In our tests on 20 superconductors, λ in r²SCAN was typically 1.5 times the value inferred from experiment."], "caution": "Some of these results are doubtful; see the notes after them.", "structure": {"cell": {"a": 4.032, "b": 10.476, "c": 5.758}, "sites": [["Y", "4c", 0, 0.3101, 0.25], ["Al", "4a", 0, 0, 0], ["Ge", "4c", 0, 0.6049, 0.25]], "relaxed_in": "r²SCAN", "starting_structure": "a measured one from the Crystallography Open Database"}, "values": {"resistivity_300K_microohm_cm": 18, "resistivity_by_axis_300K_microohm_cm": {"a": 14, "b": 28, "c": 17}, "resistivity_rise_300K_percent_per_K": 0.37, "resistivity_77K_microohm_cm": 2.5, "resistivity_of_8nm_wire_along_best_of_three_axes_300K_microohm_cm": 30, "current_weighted_mean_free_path_300K_nm": 13, "drude_lifetime_300K_fs": 15, "electronic_thermal_conductivity_by_wiedemann_franz_300K_W_per_m_K": 40, "plasma_energy_eV": 4.2, "plasma_energy_by_axis_eV": {"a": 4.8, "b": 3.4, "c": 4.2}, "root_mean_square_fermi_speed_1e6_m_per_s": 0.7, "states_of_both_spins_at_fermi_level_per_eV_per_atom": 0.28, "electron_phonon_coupling_lambda": 0.29, "transport_electron_phonon_coupling": 0.3, "phonon_energy_below_which_half_of_the_transport_coupling_lies_meV": 20, "phonon_energy_below_which_half_of_the_resistivity_at_77K_lies_meV": 16}, "ground_state": {"method": "r²SCAN", "program": "dft", "energy_above_hull_meV_per_atom": 0, "magnetic_order": "none"}, "notes_on_the_results": {"notes": ["In μΩ cm, the resistivity is 1207 times the transport coupling, λ_tr, over the square of the plasma energy in eV, times 0.94 for how fully 300 K excites the phonons, and times 0.95 for the rest: the current favours the states that scatter least, and the bands change within kT of the Fermi level. The rise with temperature and the value at 77 K are by Ziman's formula, which at 77 K lay 10 to 80% above the full Boltzmann equation in our tests.", "The wire is a square one along a, the best of three directions at right angles, whose walls scatter every electron diffusely. Wires in other directions may differ: in our two tests on cubic metals, they gave up to 7% more in NiAl, and about twice as much in ReO₃.", "The mean free path isn't scaled to the converged plasma energy, and its convergence with the mesh for the Fermi surface wasn't checked. With an eighth of the points on the mesh for the Fermi surface, the resistivity comes out within 1%, and the wire's differs by 1%. The full mesh's density of states is within 3% of the converged one. The phonons' own mesh wasn't refined. At q = (0, 0, 0.5), q = (0, 1, 0.5) and q = (0.5, 0.5, 0) in the reciprocal axes of the cell that is given, where a distortion would double the primitive cell, the phonons are merely interpolated, so an instability there could be missed.", "The remaining notes are on the crystal's structure and ground state.", "Learned potentials relaxed some other structures of this formula and put them higher, and DFT didn't calculate them, so one may still be lower."]}, "run_times": {"this_property": ["r²SCAN single point, 2 runs (6 atoms): 3 s (80 k-points) and 11 s (756 k-points) on 4 vCPUs.", "r²SCAN relaxation (6 atoms, 320 k-points, 4 steps): 10 s on 4 vCPUs (Intel Xeon 6975P-C).", "r²SCAN DFPT electron–phonon coupling with its ground state, Boltzmann resistivity and Eliashberg equations (6 atoms, 324 k-points, 12-point q-mesh, 6,144-point fine k- and q-mesh): 22 min on 60 vCPUs (Intel Xeon).", "Together these used 22 vCPU-hours."]}}